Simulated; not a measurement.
{"formula": "NaLi2VSe4", "space_group": "I-42m", "property": "orbital make-up of the electronic states", "method": {"name": "r²SCAN+rVV10, with Löwdin's projections of the states", "program": "our DFT code", "known_error": "In our tests on 61 crystals, our DFT code and VASP agreed within 0.05 eV on a centre and 1 point on a share nine times in ten, but another choice of orbitals often changes a share by 10 to 60% of itself, and typically moves a centre by 0.1 eV, or by 0.3 for an early metal's d and 0.7 for a metal's p."}, "notes": ["Our DFT code projects the states on free atoms' orbitals, made orthogonal by Löwdin's method, and our own script averages over energy, so counts and shares are approximate.", "A shell's centre is the mean energy of the middle 80% of its filled states, over all its element's atoms, and its marks are the means around their 10% and 90% points. Its count includes its share of the bonds, so a formally empty shell has one too.", "Energies are from the valence-band top, and states are counted down to −17 eV. A shell may have gaps between its marks, so its centre is a mean and needn't be a level. Weight in a distant band can pull a mark far out, and the centre too.", "The shares of the highest filled and the lowest empty state are means over any states that are degenerate with them. Those within 0.3 eV can differ, since a flatter band nearby can outweigh that state.", "The rest of the states lies in shells that aren't named, such as most elements' outer s, or in no orbital, as between the atoms. Most metals' empty p shells aren't projected on, so their neighbours' counts and shares take in part of that weight.", "These states are calculated without spin–orbit coupling, which would split Se 4p.", "The remaining notes are on the crystal's structure and ground state.", "The gap in r²SCAN+rVV10 is typically 20 to 30% too narrow, by our tests."], "values": {"filled_shells": {"V 3d": {"electrons_per_atom": 3.7, "centre_eV": -2.08, "lower_mark_eV": -4.3, "upper_mark_eV": -1.4}, "Se 4p": {"electrons_per_atom": 4.8, "centre_eV": -1.69, "lower_mark_eV": -2.9, "upper_mark_eV": -0.4}}, "shares_within_0.3_eV_of_the_valence_band_top_percent": {"Se 4p": 97, "V 3d": 1, "the rest": 2}, "shares_within_0.3_eV_of_the_conduction_band_bottom_percent": {"V 3d": 73, "Se 4p": 19, "the rest": 7}, "shares_of_the_highest_filled_state_percent": {"Se 4p": 97, "V 3d": 2, "the rest": 1}, "shares_of_the_lowest_empty_state_percent": {"V 3d": 75, "Se 4p": 11, "the rest": 15}}, "structure": {"cell": {"a": 6.39, "c": 9.657}, "sites": [["Na", "2a", 0, 0, 0], ["Li", "4d", 0, 0.5, 0.25], ["V", "2b", 0, 0, 0.5], ["Se", "8i", 0.2075, 0.2075, 0.3666]], "relaxed_in": "r²SCAN+rVV10", "starting_structure": "a calculated one from the Alexandria database"}, "ground_state": {"method": "r²SCAN+rVV10", "program": "our DFT code", "energy_above_hull_meV_per_atom": 62, "magnetic_order": "none"}, "run_times": {"this_property": ["Our DFT code, r²SCAN+rVV10 single point with density of states (8 atoms, 5×5×5 k-mesh, 12×12×12 k-mesh for the density of states): 45 s on 16 vCPUs (Intel Xeon)."]}}